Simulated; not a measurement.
{"formula": "NaMnUSe4", "space_group": "Imma", "property": "Bader charges", "method": {"name": "r²SCAN+rVV10, with Bader's analysis of the density", "program": "our DFT code", "known_error": "In our tests on over 100 crystals, our DFT code's and VASP's mean charges of an element differed by 0.01 e in the median, and by about 0.3 e at most, in perchlorates, where our DFT code's match a calculation with all the electrons."}, "notes": ["Sites are numbered by element in the order of the structure's list, and are given only where an element's atoms differ by 0.05 e or more.", "A Bader charge is not an oxidation state: in a salt it's usually smaller, and in an alloy it also counts how the atoms share the space.", "Our own script averages the atoms' charges, and gives any maximum of the density on a bond between two like atoms of a non-metal or metalloid to those atoms.", "Electrons between the atoms, as in an electride, count as an atom's unless the density has a maximum there.", "The values leave out spin–orbit coupling.", "The remaining notes are on the crystal's structure and ground state.", "A partly filled 5f shell has several states in r²SCAN, and a calculation can end in one that is up to 0.1 eV per atom above the lowest, with another gap and another ranking of the magnetic orders.", "The ground state's moments on uranium are the spins alone, without the orbital moments that spin–orbit coupling brings. The real moments on uranium, and their order, may be quite different, or they may vanish.", "r²SCAN puts the filled 5f levels of uranium too high and the empty ones too low, which can close a gap, and then makes its magnetic order unreliable.", "Without a U, r²SCAN+rVV10 can turn an insulating sulfide or selenide with moments into a metal, as r²SCAN did GaV₄S₈ in our tests, though most such metals had no gap in HSE06 either.", "r²SCAN+rVV10 can give a metal moments that are too large, or that the real one lacks, and can choose the wrong order."], "caution": "The crystal's structure or ground state is in some doubt; see the notes after the results.", "values": {"mean_charges_e": {"Na": 0.84, "Mn": 1.2, "U": 1.99, "Se": -1.01}, "charges_of_unlike_sites_e": {"Se1": -0.98, "Se2": -1.04}, "mean_basin_volumes_Å3": {"Na": 9.4, "Mn": 12.1, "U": 20.6, "Se": 34.3}}, "structure": {"cell": {"a": 7.852, "b": 8.818, "c": 10.366}, "sites": [["Na", "4e", 0, 0.25, 0.694], ["Mn", "4c", 0.25, 0.25, 0.25], ["U", "4a", 0, 0, 0], ["Se", "8h", 0, 0.0573, 0.2623], ["Se", "8i", 0.2238, 0.25, 0.9811]], "relaxed_in": "r²SCAN+rVV10", "starting_structure": "a calculated one from the Alexandria database"}, "ground_state": {"method": "r²SCAN+rVV10", "program": "our DFT code", "energy_above_hull_meV_per_atom": 73, "magnetic_order": "ferromagnetic"}, "notes_on_the_results": {"notes": ["The remaining notes are on the crystal's structure and ground state.", "The gap depends on the magnetic order: on the k-points of the final runs in r²SCAN+rVV10, an order with opposed spins at +10.7 meV per Mn or U atom has a gap of about 0.5 eV, where the given order has none."]}, "run_times": {"this_property": ["Our DFT code, r²SCAN+rVV10 single point with Bader charges (14 atoms, 288 k-points, spin-polarised): 17 min on 16 vCPUs (Intel Xeon)."]}}